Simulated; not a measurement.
{"formula": "TaW7", "space_group": "Im-3m", "property": "relaxed structure and formation energy", "method": {"name": "r²SCAN", "program": "dft", "known_error": "On alloys and other crystals with few anions or none in our tests, it missed measured formation enthalpies by 0.05 eV per atom and volumes by 1.5% on average. Its competing phases and elements may have used one too. Put on one zero, their energies agreed within 0.13 meV per atom in nine of ten, but about one magnetic run in fifty ended in another state."}, "notes": ["A learned potential took the relaxation's first steps, and DFT finished it. No distortion of lower symmetry was looked for, except any that an order of spins or orbitals brings, so the crystal may be unstable against one.", "The values with spin–orbit coupling rest on a further run, with no atom moved. All the others leave it out.", "The hull is built from a list of measured and predicted phases of these elements, in the same method. Most of those were relaxed by a learned potential and then loosely by DFT, which in a few left the potential's cell as it was.", "In our tests the cohesive energies of 22 transition metals missed by 0.4 eV per atom on average, and a compound carries its elements' errors in proportion.", "The states at the Fermi level are averaged over about 0.1 eV.", "A label such as W1 counts that element's sites, in the structure's order.", "The formation energy is relative to bcc Ta and bcc W."], "values": {"formation_energy_eV_per_atom": -0.055, "energy_above_hull_meV_per_atom": 2, "cohesive_energy_eV_per_atom": 8.02, "band_gap_eV": 0.0, "states_at_fermi_level_per_eV_per_atom": 0.36, "unenhanced_sommerfeld_coefficient_mJ_per_K2_per_mol_of_atoms": 0.85, "density_g_per_cm3": 18.94, "volume_Å3_per_atom": 16.09, "magnetic_order": "none", "formation_energy_with_spin_orbit_eV_per_atom": -0.057, "band_gap_with_spin_orbit_eV": 0.0, "states_at_fermi_level_with_spin_orbit_per_eV_per_atom": 0.33, "dimensions_of_bonding": 3, "is_polar": false, "nearest_neighbours_Å": {"Ta–W": 2.75, "W–W": 2.75}, "neighbours": {"Ta": "14 W (8 at 2.75 and 6 at 3.18 Å)", "W1": "12 W (8 at 2.75 and 4 at 3.18 Å) and 2 Ta at 3.18 Å", "W2": "2 Ta at 2.75 Å and 12 W (6 at 2.75 and 6 at 3.18 Å)"}, "lowest_mixture_of_other_formulas": [{"formula": "TaW5", "space_group": "Cmmm", "share_of_atoms": 0.75, "formation_energy_eV_per_atom": -0.076, "structure_is_from": "Alexandria"}, {"formula": "W", "share_of_atoms": 0.25}], "energy_above_that_mixture_meV_per_atom": 2}, "structure": {"cell": {"a": 6.361}, "sites": [["Ta", "2a", 0, 0, 0], ["W", "6b", 0, 0.5, 0.5], ["W", "8c", 0.25, 0.25, 0.25]], "relaxed_in": "r²SCAN", "before_relaxation": {"source": "an ordered model of a disordered alloy, made by putting other elements into a structure from the Materials Project or the Crystallography Open Database and relaxing it with the learned potential PET-OMat", "space_group": "Im-3m", "cell": {"a": 6.399}, "sites": [["Ta", "2a", 0, 0, 0], ["W", "6b", 0, 0.5, 0.5], ["W", "8c", 0.25, 0.25, 0.25]]}}, "notes_on_the_results": {"notes": ["Another structure of this formula, one from OQMD in space group P4/mmm, lies 1 meV per atom above the crystal, which counts as a tie, and has nearly the same volume.", "No lower state came from starting with parallel spins."]}, "run_times": {"relaxation_and_ground_state": ["The learned potential PET-MAD, first guess at the structure, which DFT may not use (8 atoms): 9 s on 4 vCPUs (Intel Xeon).", "r²SCAN single point, 5 runs (8 atoms): from 5 s (4×4×4 k-mesh, spin-polarised) to 7 s (9×9×9 k-mesh) on 4 vCPUs (AMD EPYC), summing to 27 s.", "r²SCAN relaxation (8 atoms, 7×7×7 k-mesh, 5 steps): 7 s on 4 vCPUs (AMD EPYC).", "r²SCAN single point with band energies (8 atoms, 7×7×7 k-mesh, bands at 72 k-points): 11 s on 4 vCPUs (AMD EPYC).", "r²SCAN single point with density of states (8 atoms, 6×6×6 k-mesh, 12×12×12 k-mesh for the density of states): 10 s on 4 vCPUs (AMD EPYC).", "r²SCAN+SOC single point with density of states (8 atoms, 6×6×6 k-mesh, 12×12×12 k-mesh for the density of states): 10 s on 16 vCPUs (AMD EPYC).", "Together these used 6.9 vCPU-minutes."]}}